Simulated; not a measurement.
{"formula": "La2Ir4AuGe3", "space_group": "P-4m2", "property": "Mössbauer parameters", "of": {"nucleus": "197Au"}, "method": {"name": "r²SCAN", "program": "dft", "known_error": "Those of linear gold(I) were 11 to 38% too small, and those of square-planar gold(III) up to 1.9 mm/s off, most of all where the measured one is near zero."}, "notes": ["Spin–orbit coupling is left out, which can move the gradients at and beside Ir and Au. In our tests it moved some heavy elements' by next to nothing, and Bi's in Bi₂Se₃ by over half.", "The line was fitted to shifts from −1.47 to +2.45 mm/s, so one outside that range may be further off."], "structure": {"cell": {"a": 4.249, "c": 10.599}, "sites": [["La", "2g", 0, 0.5, 0.2525], ["Ir", "1a", 0, 0, 0], ["Ir", "1b", 0.5, 0.5, 0], ["Ir", "2g", 0, 0.5, 0.6478], ["Au", "1c", 0.5, 0.5, 0.5], ["Ge", "1d", 0, 0, 0.5], ["Ge", "2g", 0, 0.5, 0.8766]], "relaxed_in": "r²SCAN", "starting_structure": "a calculated one from the Alexandria database"}, "values": {"sites": {"Au": {"isomer_shift_mm_per_s": null, "quadrupole_splitting_mm_per_s": -0.32, "Vzz_1e21_V_per_m2": -3.03, "asymmetry": 0, "Vzz_axis": "along c"}}}, "ground_state": {"method": "r²SCAN", "program": "dft", "energy_above_hull_meV_per_atom": 81, "magnetic_order": "none"}, "notes_on_the_results": {"notes": ["The parameters are for atoms at rest. Velocities are for the γ ray of 77.3 keV. The splitting has the sign of eQVzz, for the ground level's tabulated quadrupole moment Q of +547 mb (Stone, IAEA, INDC(NDS)-0833, 2021).", "At Au the isomer shift comes out as +3.14 mm/s.", "By Löwdin's projections in the DFT code, Au's d orbitals hold 9.58 electrons, and dxy + dx²−y² − (dxz + dyz)/2 − dz² is −0.02, with z along the axis of Vzz. These counts move charge from anions to cations, so they compare only between sites with like neighbours, and to about 0.03 electron. A positive imbalance makes Vzz more positive, but uneven p orbitals, which aren't counted, often outweigh it.", "The isomer shift is against a source in Pt, from the density at the nucleus by a straight line that is fitted to the measured shifts of 12 sites. It misses those by nearly a fifth of their range, so the shift isn't given as a value."]}, "run_times": {"this_property": ["r²SCAN single point with electric field gradients (10 atoms, 2,000 k-points): 2.6 min on 4 vCPUs (Intel Xeon).", "r²SCAN single point with electric field gradients on a coarser k-mesh as a check (10 atoms, 968 k-points): 93 s on 4 vCPUs (Intel Xeon).", "r²SCAN single point (10 atoms, 432 k-points): 28 s on 4 vCPUs (AMD EPYC).", "Together these used 19 vCPU-minutes."]}}